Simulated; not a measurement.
{"formula": "Cs2Tl3F5", "space_group": "C2/m", "property": "Bader charges", "method": {"name": "r²SCAN, with Bader's analysis of the density", "program": "our DFT code", "known_error": "In our tests on over 100 crystals, our DFT code's and VASP's mean charges of an element differed by 0.01 e in the median, and by about 0.3 e at most, in perchlorates, where our DFT code's match a calculation with all the electrons."}, "notes": ["A Bader charge is not an oxidation state: in a salt it's usually smaller, and in an alloy it also counts how the atoms share the space.", "Our own script averages the atoms' charges, and gives any maximum of the density on a bond between two like atoms of a non-metal or metalloid to those atoms.", "The values leave out spin–orbit coupling.", "The remaining notes are on the crystal's structure and ground state.", "Without spin–orbit coupling, the gap in r²SCAN of a halide of Tl or Pb is typically about 10% too narrow.", "With spin–orbit coupling a gap in r²SCAN is usually too narrow, so it needn't be nearer the real one than the gap without."], "structure": {"cell": {"a": 14.29, "b": 4.01, "c": 10.268, "beta": 125.52}, "sites": [["Cs", "4i", 0.1738, 0, 0.7692], ["Tl", "2a", 0, 0, 0], ["Tl", "4i", 0.3877, 0, 0.6279], ["F", "2d", 0, 0.5, 0.5], ["F", "4i", 0.2005, 0, 0.302], ["F", "4i", 0.408, 0, 0.0897]], "relaxed_in": "r²SCAN", "starting_structure": "a calculated one from the Alexandria database"}, "values": {"mean_charges_e": {"Cs": 0.89, "Tl": 0.81, "F": -0.84}, "mean_basin_volumes_Å3": {"Cs": 35.0, "Tl": 29.2, "F": 16.4}}, "ground_state": {"method": "r²SCAN", "program": "our DFT code", "energy_above_hull_meV_per_atom": 45, "magnetic_order": "none"}, "run_times": {"this_property": ["Our DFT code, r²SCAN single point with Bader charges (10 atoms, 180 k-points): 50 s on 4 vCPUs (Intel Xeon)."]}}